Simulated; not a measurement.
{"formula": "MnTa2Se4", "space_group": "C2/m", "property": "surface energy and work function", "of": {"face": "(2 0 -1)", "termination": "Se, with Se at 0.35 Å and Ta at 0.66 Å beneath it as cut"}, "method": {"name": "r²SCAN on a slab", "program": "dft", "known_error": "In our r²SCAN tests on four faces of Fe and Ni, work functions were 0.25 to 1.0 eV too low, and Fe's mean surface energy matched measurement; other magnets' are untested."}, "notes": ["The slab was started in the crystal's magnetic order, and no other was tried at the face.", "The surface stress is rough: in our test on one face of a metal, it went from 0.8 to 1.9 N/m with the mesh and the thickness.", "The moments are sizes, for each element's outermost atoms, however deep those lie. Each is within a sphere whose radius is about 0.4 of its atom's shortest bond, so a change in that bond at the face changes the value by that alone.", "The cut breaks 7.9 Ta–Se (2.84 Å) bonds per nm², for the two new faces together.", "The slab is bare and stoichiometric. A learned potential (PET-OMat) chose its cut and starting positions, from which r²SCAN relaxed it. A reconstruction may have been missed, and no other thickness was tried.", "The values leave out spin–orbit coupling.", "The remaining notes are on the crystal's structure and ground state.", "A non-collinear magnetic order, of which none was calculated, may be lower.", "Without a U, r²SCAN can turn an insulating sulfide or selenide with moments into a metal, as r²SCAN did GaV₄S₈ in our tests, though most such metals had no gap in HSE06 either.", "r²SCAN can give a metal moments that are too large, or that the real one lacks, and can choose the wrong order."], "caution": "Some of these results are doubtful; see the notes after them.", "structure": {"cell": {"a": 14.242, "b": 3.485, "c": 6.315, "beta": 115.18}, "sites": [["Mn", "2a", 0, 0, 0], ["Ta", "4i", 0.2534, 0, 0.3175], ["Se", "4i", 0.1053, 0, 0.4536], ["Se", "4i", 0.3572, 0, 0.0203]], "relaxed_in": "r²SCAN", "starting_structure": "a calculated one from the Alexandria database", "slab": {"atoms": 28, "thickness_A": 11.3, "surface_cell": {"a": 6.97, "b": 7.44, "gamma": 76.5}}}, "values": {"surface_energy_J_per_m2": 0.28, "work_function_eV": 4.62, "tensile_surface_stress_averaged_over_directions_N_per_m": 1.3, "outer_atoms_move_out_from_slab_middle_A": {"Se": 0.05}, "moment_within_spheres_of_topmost_atoms_μB": {"Mn": 4.31}, "their_moment_within_spheres_in_the_crystal_μB": {"Mn": 4.24}}, "ground_state": {"method": "r²SCAN", "program": "dft", "energy_above_hull_meV_per_atom": 23, "magnetic_order": "antiferromagnetic"}, "notes_on_the_results": {"notes": ["The atoms of so soft a crystal can stay where the learned potential left them, with forces under the limit, so the outer atoms' moves are unsure."]}, "run_times": {"this_property": ["The learned potential PET-OMat, first guess at the structure, which DFT may not use (14 atoms): 14 s on 4 vCPUs (AMD EPYC).", "The learned potential PET-OMat, screening and relaxations of candidate slabs, 3 runs (at most 96 atoms): from 64 s (1 face) to 4.3 min (15 faces) on 16 vCPUs, summing to 6.8 min.", "r²SCAN relaxation in a fixed cell, 4 runs (28 atoms, 30 k-points, spin-polarised, cell with vacuum): from 89 s (5 steps) to 5.2 min (7 steps) on 16 vCPUs (Intel Xeon), summing to 16 min.", "r²SCAN single point, 7 runs (spin-polarised): from 44 s (14 atoms, 768 k-points) to 4.3 min (28 atoms, 64 k-points, cell with vacuum) on 16 vCPUs, summing to 14 min.", "Together these used 9.7 vCPU-hours.", "These runs were for 4 cuts of its faces together."]}}